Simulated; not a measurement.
{"reaction": "Nb(NtBu)H(NEt2)2 → Nb(NtBu)(NEt2) + HNEt2", "what": "Reductive elimination of H–NEt2 from (tert-butylimido)bis(diethylamido)hydridoniobium, in the gas", "ligands": {"NtBu": "tert-butylimido", "NEt2": "diethylamido"}, "about": "Each species is calculated as one uncharged molecule in vacuum, in its lowest form found, whatever its form in a real solid, liquid or vapour. Molecules are chosen to fill series, and some have never been made.", "method": {"program": "The DFT code, in Gaussian basis sets, with all electrons and scalar relativity (X2C).", "structures": "Shapes, conformers and spins were searched with the learned potential OrbMol-v2. The lowest few of each spin were then relaxed in PBE0-D3(BJ), which also gave the harmonic vibrations. That used x2c-TZVPPall on C and H, and the energies' basis on other atoms.", "energies": "Single points on those structures, each with a search for lower electronic states, in x2c-TZVPPall (quadruple zeta from K on) with added diffuse functions, and with no counterpoise correction. Open shells are unrestricted, and so is a singlet where that lowers it. Each species has the spin that is lowest in ωB97M-V, which is the main method. ωB97M(2) is a double hybrid. Its second-order term can fail badly for a partly filled d shell, above all in the first row.", "CCSD(T)": "On restricted Hartree–Fock orbitals, in x2c-TZVPPall, plus MP2's change on going to x2c-QZVPPall with added diffuse functions. Hf to Hg instead have cc-pwCVTZ-PP and cc-pwCVQZ-PP, with core potentials. The valence is correlated, with any shells just under it, and the rest is frozen. It isn't extrapolated to a complete basis.", "thermal_terms": "An ideal gas at 1 bar, of rigid rotors with PBE0-D3(BJ)'s unscaled harmonic vibrations. The entropy of modes under about 100 cm⁻¹ is damped by Grimme's formula. Only one conformer counts, so entropies and free energies of floppy molecules are rough. All the methods share these terms, and the spin–orbit shift.", "charges_and_bond_orders": "Intrinsic charges and spin populations come from the DFT code's own form of intrinsic atomic orbitals, and bond orders are Wiberg–Mayer indices in similar orbitals.", "spin_orbit_coupling": "Its shift is that of self-consistent two-component PBE0, in a triple-zeta basis with spin–orbit core potentials on heavy atoms. A light degenerate radical has its first-order lowering instead, and a free F, Cl or Br atom has its hydride's shift plus that lowering (an atom's from the DFT code's built-in PBE atom)."}, "check_against_measurements": "This reaction counts as unchecked, as the check had too few cases like it. On 16 measured enthalpies of reductive elimination (of H2, CH4, SiH4 or a halogen, mostly from groups 13 and 14), ωB97M-V is off by a mean of 11 kJ/mol (3.7%), and passes the marks that were set beforehand.", "check_of_the_search": "Of 139 random reactions that were searched again, with 2.5 times the effort and other random starts, 0 of 263 species and 2 of 32 saddles came out over 4 kJ/mol lower. The largest fall in a barrier was 41 kJ/mol (13%). The reaction enthalpies moved by a mean of 0.1 kJ/mol (0.04%). That leaves out 1 whose repeat hadn't ended.", "doubts": ["Some of these results are doubtful; see the notes after them."], "products_less_reactants": {"enthalpy_at_298_K_kJ_per_mol": {"ωB97M-V": 310.0, "PBE0-D3(BJ)": 295.2, "r²SCAN-D4": 297.8, "ωB97M(2)": 318.6, "CCSD(T)": 323.3}, "agreement": "The 5 values agree on its sign. They span 28 kJ/mol, or 9% of ωB97M-V's.", "its_parts_kJ_per_mol": {"ωB97M-V electronic energy": 302.6, "spin–orbit shift": -0.2, "PBE0-D3(BJ) zero-point energy": 7.4, "heating to 298 K": 0.2}, "PBE0-D3(BJ)_entropy_at_298_K_J_per_mol_K": 211, "ωB97M-V_Gibbs_energy_at_1_bar_kJ_per_mol": {"298 K": 247, "500 K": 203, "700 K": 161}, "D3(BJ)_dispersion's_part_of_PBE0's_value_kJ_per_mol": 28.4}, "barrier": {"path": "One step, in the reactant's spin, in which a hydrogen moves from the centre to the ligand, which leaves. No other mechanism was searched, and one may be faster. No saddle in the product's spin was searched, nor the crossing to it, so the real rate may be higher or lower by powers of ten.", "search": "It's the lowest found in 48 tries with the learned potential OrbMol-v2, refined in PBE0-D3(BJ). Only the potential's own saddle, which lies close by, was followed downhill to both sides.", "check_against_measurements": "This reaction counts as unchecked, as the check had too few cases like it. A check on 9 measured activation energies (of β-hydride elimination from alkyls of B, Al and Ga, and of the decay of SiH4, Si2H6 and GeH4) missed its marks, as only 5 gave a saddle in PBE0. With ωB97M-V added for such saddles, 9 of the same cases give one, and ωB97M-V is off by a mean of 10 kJ/mol (6.3%), and most on Si2H6, whose saddle lies under its products. Its changes between like molecules are 83% off, and too few are clear for a verdict.", "notes": ["The saddle is a singlet, and leads to products of that spin or to their complex. Reaching the triplet product needs a change of spin, and a saddle in that spin may lie lower.", "In enthalpy the saddle lies below the separate products, so parting those takes more than this barrier."], "from_the_separate_reactants_to_the_saddle_without_tunnelling": {"enthalpy_at_298_K_kJ_per_mol": {"ωB97M-V": 218.7, "PBE0-D3(BJ)": 213.3, "r²SCAN-D4": 215.1, "ωB97M(2)": 214.3, "CCSD(T)": 208.0}, "agreement": "The 5 values agree on its sign. They span 11 kJ/mol, or 5% of ωB97M-V's.", "its_parts_kJ_per_mol": {"ωB97M-V electronic energy": 219.9, "spin–orbit shift": -0.1, "PBE0-D3(BJ) zero-point energy": -0.7, "heating to 298 K": -0.4}, "PBE0-D3(BJ)_entropy_at_298_K_J_per_mol_K": 3, "ωB97M-V_Gibbs_energy_at_1_bar_kJ_per_mol": {"298 K": 218, "500 K": 218, "700 K": 219}, "D3(BJ)_dispersion's_part_of_PBE0's_value_kJ_per_mol": 2.0}, "saddle_in_PBE0-D3(BJ)": {"imaginary_wavenumber_cm⁻¹": 1120, "breaking": [{"bond": "Nb–H", "length_Å": 1.922, "order": 0.45}, {"bond": "Nb–N", "length_Å": 2.102, "order": 0.71}], "forming": [{"bond": "N–H", "length_Å": 1.281, "order": 0.47}], "moving_hydrogen's_intrinsic_charge_e": 0.09, "centre's_intrinsic_charge_e": 0.66, "atoms_Å": "Nb 0.000 0.000 0.000; C -3.701 -0.843 -1.056; C -2.405 -1.605 -1.328; C -2.493 -3.001 -0.713; C -2.186 -1.709 -2.837; N -1.303 -0.901 -0.739; H -3.865 -0.740 0.018; H -3.652 0.154 -1.500; H -4.558 -1.367 -1.487; H -2.626 -2.929 0.368; H -1.576 -3.559 -0.907; H -3.335 -3.557 -1.133; H -2.075 -0.713 -3.268; H -3.032 -2.210 -3.315; H -1.281 -2.276 -3.054; H -0.420 1.850 -0.304; C 0.249 4.021 0.924; C 0.045 2.710 1.663; N -0.757 1.728 0.926; C -2.198 2.006 0.964; C -2.868 1.379 2.168; H 0.785 3.854 -0.012; H -0.700 4.504 0.688; H 0.833 4.711 1.535; H 1.015 2.269 1.904; H -0.449 2.881 2.623; H -2.367 3.089 0.954; H -2.631 1.604 0.047; H -2.435 1.736 3.105; H -2.756 0.294 2.135; H -3.932 1.624 2.177; C 3.642 0.916 -0.767; C 2.764 0.177 0.232; N 1.810 -0.744 -0.349; C 2.427 -1.897 -0.959; C 1.424 -2.946 -1.377; H 3.022 1.444 -1.493; H 4.290 0.226 -1.308; H 4.282 1.638 -0.255; H 3.390 -0.342 0.973; H 2.214 0.939 0.816; H 3.017 -1.596 -1.835; H 3.142 -2.335 -0.245; H 0.844 -3.288 -0.518; H 0.725 -2.538 -2.107; H 1.934 -3.803 -1.822"}}, "rates": {"method": "Transition-state theory for this one path, with no tunnelling or recrossing. It's capped where the step or its reverse would outrun the collisions of hard spheres 5 Å across. No saddle in the product's spin was searched, nor the crossing to it, so the real rate may be higher or lower by powers of ten. It's the forward rate alone, in the high-pressure limit, so a small molecule at a reactor's pressure can be far slower, and a surface far faster. The rates aren't checked against measurements, and an error of 10 kJ/mol changes one 8-fold at 300 °C. The methods share their entropies, whose error can be tenfold too, and isn't in the spread.", "200 °C": {"log10_of_the_rate_per_s": {"ωB97M-V": -13.4, "PBE0-D3(BJ)": -11.7, "r²SCAN-D4": -12.0, "ωB97M(2)": -14.3, "CCSD(T)": -14.8}, "spread_across_methods_in_powers_of_ten": 3.1, "in_ωB97M-V": {"set_by": "the products' parting", "ΔH_kJ_per_mol": 307, "log10_of_the_prefactor_of_exp(−ΔH/RT)_per_s": 20.5}}, "300 °C": {"log10_of_the_rate_per_s": {"ωB97M-V": -7.4, "PBE0-D3(BJ)": -6.3, "r²SCAN-D4": -6.5, "ωB97M(2)": -8.2, "CCSD(T)": -8.6}, "spread_across_methods_in_powers_of_ten": 2.3, "in_ωB97M-V": {"set_by": "the products' parting", "ΔH_kJ_per_mol": 305, "log10_of_the_prefactor_of_exp(−ΔH/RT)_per_s": 20.3}}, "400 °C": {"log10_of_the_rate_per_s": {"ωB97M-V": -3.9, "PBE0-D3(BJ)": -3.4, "r²SCAN-D4": -3.6, "ωB97M(2)": -3.9, "CCSD(T)": -4.3}, "spread_across_methods_in_powers_of_ten": 0.9, "in_ωB97M-V": {"set_by": "the saddle", "ΔH_kJ_per_mol": 215, "log10_of_the_prefactor_of_exp(−ΔH/RT)_per_s": 12.9}}}, "species": [{"species": "Nb(NtBu)H(NEt2)2", "name": "(tert-butylimido)bis(diethylamido)hydridoniobium", "formula": "C12H30N3Nb", "spin": "singlet", "starts_relaxed": {"by the learned potential": 48, "by DFT, until clearly higher": 2}, "in_PBE0-D3(BJ)": {"bonds_to_the_centre": [{"ligand": "NtBu", "count": 1, "distances_Å": {"Nb–N": 1.752}, "bond_order": 2.08, "relaxed_force_constant_N_per_m": 691, "ligand's_intrinsic_charge_e": -0.35}, {"ligand": "H", "count": 1, "distances_Å": {"Nb–H": 1.801}, "bond_order": 0.79, "relaxed_force_constant_N_per_m": 167, "ligand's_intrinsic_charge_e": -0.33}, {"ligand": "NEt2", "count": 1, "distances_Å": {"Nb–N": 1.987}, "bond_order": 1.0, "relaxed_force_constant_N_per_m": 314, "ligand's_intrinsic_charge_e": -0.26}, {"ligand": "NEt2", "count": 1, "distances_Å": {"Nb–N": 1.976}, "bond_order": 0.98, "relaxed_force_constant_N_per_m": 313, "ligand's_intrinsic_charge_e": -0.25}], "angles_degrees": {"H–Nb–N": [102, 106, 108], "N–Nb–N": [109, 113, 118]}, "centre's_charge_e": {"intrinsic": 1.19, "Bader": 2.26}, "dipole_moment_D": 2.55, "highest_filled_level_eV": -6.25, "orbital_gap_eV": 5.73, "zero_point_energy_kJ_per_mol": 1077.9, "entropy_at_298_K_J_per_mol_K": 657, "strongest_harmonic_infrared_bands_[cm⁻¹,km/mol]": [[1315, 369], [1723, 239], [3045, 103], [3125, 158], [3132, 140]], "atoms_Å": "Nb 0.000 0.000 0.000; C -3.645 -1.069 -0.906; C -2.374 -1.918 -0.901; C -2.546 -3.098 0.055; C -2.091 -2.431 -2.313; N -1.268 -1.113 -0.472; H -3.869 -0.714 0.102; H -3.517 -0.204 -1.558; H -4.498 -1.651 -1.262; H -2.728 -2.742 1.070; H -1.650 -3.718 0.065; H -3.393 -3.716 -0.251; H -1.949 -1.592 -2.995; H -2.921 -3.043 -2.675; H -1.183 -3.036 -2.323; H 0.068 1.106 -1.420; C 0.436 3.193 2.314; C 0.255 1.694 2.500; N -0.645 1.099 1.525; C -2.051 1.253 1.870; C -2.535 0.216 2.870; H 0.871 3.405 1.336; H -0.517 3.719 2.374; H 1.094 3.602 3.084; H 1.232 1.204 2.441; H -0.110 1.489 3.515; H -2.220 2.261 2.268; H -2.647 1.184 0.959; H -1.966 0.257 3.801; H -2.422 -0.785 2.449; H -3.588 0.373 3.114; C 3.751 0.325 -0.763; C 2.717 0.204 0.345; N 1.763 -0.876 0.174; C 2.342 -2.196 0.218; C 1.304 -3.293 0.212; H 3.257 0.426 -1.730; H 4.403 -0.548 -0.796; H 4.381 1.202 -0.600; H 3.219 0.122 1.321; H 2.166 1.164 0.377; H 3.022 -2.341 -0.631; H 2.964 -2.281 1.123; H 0.632 -3.200 1.067; H 0.696 -3.242 -0.692; H 1.787 -4.270 0.252"}}, {"species": "Nb(NtBu)(NEt2)", "name": "(tert-butylimido)(diethylamido)niobium", "formula": "C8H19N2Nb", "spin": "triplet", "⟨S²⟩_in_ωB97M-V": 2.016, "spins_tried": ["singlet", "triplet"], "electronic_energies_of_other_low_spins_over_this_one_kJ_per_mol": {"broken-symmetry singlet (a mixture of spins, with ⟨S²⟩ = 0.65 in ωB97M-V)": {"ωB97M-V": 5.6, "PBE0-D3(BJ)": 15.3, "r²SCAN-D4": 13.0, "ωB97M(2)": 1.0}}, "starts_relaxed": {"by the learned potential": 90, "by DFT, until clearly higher": 4}, "in_PBE0-D3(BJ)": {"bonds_to_the_centre": [{"ligand": "NtBu", "count": 1, "distances_Å": {"Nb–N": 1.754}, "bond_order": 2.16, "relaxed_force_constant_N_per_m": 645, "ligand's_intrinsic_charge_e": -0.35}, {"ligand": "NEt2", "count": 1, "distances_Å": {"Nb–N": 1.995}, "bond_order": 0.97, "relaxed_force_constant_N_per_m": 282, "ligand's_intrinsic_charge_e": -0.32}], "angles_degrees": {"N–Nb–N": [114]}, "centre's_charge_e": {"intrinsic": 0.67, "Bader": 1.36}, "centre's_intrinsic_spin_population": 2.18, "dipole_moment_D": 1.49, "highest_filled_level_eV": -4.7, "orbital_gap_eV": 3.13, "zero_point_energy_kJ_per_mol": 692.8, "entropy_at_298_K_J_per_mol_K": 535, "strongest_harmonic_infrared_bands_[cm⁻¹,km/mol]": [[1295, 263], [2972, 86], [2989, 100], [3044, 92], [3125, 155]], "atoms_Å": "Nb 0.000 0.000 0.000; C 0.934 1.814 3.225; C 1.189 2.307 1.801; C 2.670 2.638 1.622; C 0.339 3.545 1.522; N 0.830 1.280 0.865; H -0.122 1.576 3.359; H 1.519 0.915 3.425; H 1.213 2.578 3.955; H 3.280 1.752 1.803; H 2.859 2.982 0.604; H 2.978 3.422 2.318; H 0.492 3.885 0.496; H -0.719 3.313 1.652; H 0.604 4.357 2.203; C -1.201 -1.577 2.726; C -2.277 -0.813 1.982; N -1.837 -0.393 0.673; C -2.889 0.155 -0.163; C -3.536 1.429 0.361; H -1.554 -1.875 3.715; H -0.914 -2.478 2.179; H -0.308 -0.962 2.861; H -3.169 -1.449 1.873; H -2.589 0.047 2.591; H -2.465 0.368 -1.158; H -3.660 -0.611 -0.334; H -4.059 1.255 1.302; H -4.265 1.811 -0.357; H -2.779 2.198 0.528"}}, {"species": "HNEt2", "name": "diethylamine", "formula": "C4H11N", "smiles": "CCNCC", "spin": "singlet"}], "notes_on_the_results": {"doubts": ["In ωB97M-V the broken-symmetry singlet (a mixture of spins, with ⟨S²⟩ = 0.65 in ωB97M-V) of Nb(NtBu)(NEt2) is only 6 kJ/mol higher, which is too little to be sure of its spin."]}, "run_times": ["search over shapes, conformers and spins, with the learned potential OrbMol-v2, 3 runs (16 to 46 atoms): 100 to 900 s each on 4 vCPUs (AMD EPYC).", "PBE0-D3(BJ) relaxations and vibrations, in the DFT code, 2 runs (30 to 46 atoms): 1,166 to 2,366 s each on 16 vCPUs (AMD EPYC).", "single points in four functionals, with PBE0's charges and bond orders, in the DFT code, 4 runs (30 to 46 atoms): 423 to 787 s each on 16 vCPUs (AMD EPYC).", "PBE0-D3(BJ) relaxations and vibrations, in the DFT code (16 atoms): 40 s on 4 vCPUs (AMD EPYC).", "single points in four functionals, with PBE0's charges and bond orders, in the DFT code (16 atoms): 66 s on 4 vCPUs (AMD EPYC).", "PBE0 single points without and with spin–orbit coupling, in the DFT code, 2 runs (46 atoms): 65 to 100 s each on 16 vCPUs (AMD EPYC).", "CCSD(T) in a triple-zeta basis, and MP2 in a quadruple-zeta one, in the DFT code, 3 runs (30 to 46 atoms): 233 to 314 s each on one H200.", "PBE0 single points without and with spin–orbit coupling, in the DFT code (30 atoms): 405 s on 8 vCPUs (AMD EPYC).", "PBE0 single points without and with spin–orbit coupling, in the DFT code (16 atoms): 6 s on 4 vCPUs (AMD EPYC).", "CCSD(T) in a triple-zeta basis, and MP2 in a quadruple-zeta one, in the DFT code (16 atoms): 30 s on 16 vCPUs (AMD EPYC).", "search for the saddle point, with the learned potential OrbMol-v2 (46 atoms): 2,854 s on 4 vCPUs (AMD EPYC).", "PBE0-D3(BJ) saddle search and vibrations, in the DFT code (46 atoms): 865 s on 16 vCPUs (AMD EPYC)."]}